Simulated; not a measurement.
{"formula": "NaCuGa2Se4", "space_group": "I-4", "property": "electric field gradients and quadrupole couplings", "method": {"name": "r²SCAN", "program": "dft", "known_error": "In our tests on 74 crystals, 83 quadrupole couplings of various elements lay typically 10% from the measured ones, and within 25% four times in five, though small ones can be far off."}, "notes": ["The gradients are for atoms at rest. Vzz is the tensor's principal value of largest size. A coupling is the size of eQVzz/h, for the isotope's tabulated quadrupole moment Q (Stone, IAEA, INDC(NDS)-0833, 2021). A site's number counts its element's sites in the structure's order.", "The remaining notes are on the crystal's structure and ground state.", "r²SCAN puts Cu's and Ag's filled d levels too high, so such a compound's gap is typically 0.6 to 1.1 eV too narrow, and can close."], "values": {"sites": {"Na": {"Vzz_1e21_V_per_m2": 0.43, "asymmetry": 0.0, "isotope": "23Na", "quadrupole_coupling_size_MHz": 1.09, "highest_NQR_line_MHz": 0.544}, "Cu": {"Vzz_1e21_V_per_m2": 3.05, "asymmetry": 0.0, "Vzz_axis": "along c", "isotope": "63Cu", "quadrupole_coupling_size_MHz": 16.2, "highest_NQR_line_MHz": 8.11}, "Ga1": {"Vzz_1e21_V_per_m2": -1.92, "asymmetry": 0.0, "isotope": "69Ga", "quadrupole_coupling_size_MHz": 7.93, "highest_NQR_line_MHz": 3.96}, "Ga2": {"Vzz_1e21_V_per_m2": 2.34, "asymmetry": 0.0, "isotope": "69Ga", "quadrupole_coupling_size_MHz": 9.69, "highest_NQR_line_MHz": 4.85}, "Se": {"Vzz_1e21_V_per_m2": -27.0, "asymmetry": 0.54}}}, "structure": {"cell": {"a": 5.947, "c": 10.941}, "sites": [["Na", "2a", 0, 0, 0], ["Cu", "2c", 0, 0.5, 0.25], ["Ga", "2b", 0, 0, 0.5], ["Ga", "2d", 0, 0.5, 0.75], ["Se", "8g", 0.2253, 0.2286, 0.6353]], "relaxed_in": "r²SCAN", "starting_structure": "a calculated one from the Open Quantum Materials Database"}, "ground_state": {"method": "r²SCAN", "program": "dft", "energy_above_hull_meV_per_atom": 54, "magnetic_order": "none"}, "notes_on_the_results": {"notes": ["By Löwdin's projections, Cu's d orbitals hold 9.85 electrons, and dxy + dx²−y² − (dxz + dyz)/2 − dz² is 0.00, with z along the axis of Vzz. These counts move charge from anions to cations, so they compare only between sites with like neighbours, and to about 0.03 electron. A positive imbalance makes Vzz more positive, but uneven p orbitals, which aren't counted, often outweigh it."]}, "run_times": {"this_property": ["r²SCAN single point with electric field gradients (8 atoms, 200 k-points): 9 s on 4 vCPUs (AMD EPYC).", "r²SCAN single point (8 atoms, 200 k-points): 10 s on 4 vCPUs (AMD EPYC).", "Together these used 76 vCPU-seconds."]}}